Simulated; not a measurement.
{"formula": "AgZn2InTe4", "space_group": "I-42m", "property": "point defect", "of": {"defect": "Te vacancy"}, "method": {"name": "HSE06 supercell at one k-point, with the atoms held where r²SCAN+rVV10 left them after a search in PBEsol, and corrected for its size", "program": "VASP 6.6.1, with our DFT code for the band gap and the permittivities, and pydefect 0.10.1 for the correction", "known_error": "Seven anion vacancies' levels were 0.5 eV from measured ones on average."}, "notes": ["Charges from +2 to −2 were calculated, in a supercell of 48 atoms whose images lie 11.7 Å apart. There, at one mean-value k-point, away from Γ, VASP relaxed 13 defect structures with PBEsol, and then, with r²SCAN+rVV10, the best at each charge that the defect held. A relaxation stops, often at its first step in the second functional, once it is predicted to gain under 4 meV more in the first or 8 meV in the second, and that gain is counted. One that runs out of steps may have up to 50 meV left. The size correction (after Kumagai and Oba) uses a static permittivity of 11.1 to 11.4 by axis.", "Only the nearest neighbours are listed, so longer bonds may be left out.", "The remaining notes are on the crystal's structure and ground state.", "r²SCAN+rVV10 puts Cu's and Ag's filled d levels too high, so such a compound's gap is typically 0.6 to 1.1 eV too narrow, and can close.", "With spin–orbit coupling a gap in r²SCAN+rVV10 is usually too narrow, so it needn't be nearer the real one than the gap without."], "caution": "Some of these results are doubtful; see the notes after them.", "values": {"host_band_gap_eV": 1.53, "stable_charges": [2, 0, -2], "transition_levels": [{"charges": "+2/0", "above_valence_band_eV": 0.4, "below_conduction_band_eV": 1.13}, {"charges": "0/-2", "above_valence_band_eV": 1.52, "below_conduction_band_eV": 0.01}]}, "structure": {"cell": {"a": 6.259, "c": 12.526}, "sites": [["Ag", "2a", 0, 0, 0], ["Zn", "4d", 0, 0.5, 0.25], ["In", "2b", 0, 0, 0.5], ["Te", "8i", 0.2472, 0.2472, 0.1335]], "relaxed_in": "r²SCAN+rVV10", "starting_structure": "a calculated one from the Materials Project"}, "ground_state": {"method": "r²SCAN+rVV10", "program": "our DFT code", "energy_above_hull_meV_per_atom": 10, "magnetic_order": "none"}, "notes_on_the_results": {"notes": ["VASP then ran HSE06 on five of the defect's structures and on the perfect cell, with the atoms held. Those are the states that were stable in r²SCAN or might become so, and the hybrid hasn't tested any other charge. The valence-band top is the perfect cell's highest level, moved by r²SCAN's step from its k-point to the true top, and the gap of 1.5 eV is HSE06's by our DFT code. These values leave out spin–orbit coupling, which narrows the ground state's gap by 0.24 eV.", "As the Fermi level rises through the gap, the defect's charge goes from +2 to 0, then −2. (+2/0) lies 0.40 eV above the valence-band top and 1.13 eV below the conduction-band bottom. It takes more than one electron at once (negative U), and there the charge +1 lies 0.24 eV higher. (0/−2) lies 1.52 eV above the valence-band top and 0.01 eV below the conduction-band bottom. It takes more than one electron at once (negative U), and there the charge −1 lies 0.27 eV higher.", "Counting from the valence-band top, the study from r²SCAN+rVV10's energies, in the same gap, has (+2/0) at 0.21 eV; (0/−2) at 1.29 eV.", "At a charge of +2, its 2 nearest Zn (at first 2.65 Å away) move about 0.7 Å outwards, its nearest Ag (at first 2.75 Å away) moves about 0.5 Å outwards, and its nearest In (at first 2.79 Å away) moves about 0.7 Å outwards. At a charge of 0, one In atom nearby moves 1.1 Å towards the site, and then has 1 Ag at 2.81 Å and 3 Te at 2.98 to 3.09 Å. At a charge of −2, one Ag atom nearby moves 1.5 Å towards the site, and then has 2 Zn at 2.73 to 2.79 Å, 1 In at 2.75 Å and 1 Te at 3.07 Å.", "That near the conduction-band bottom, and at so high a charge, (0/−2) may not lie in the gap at all, given the error of the correction for the cell's size."]}, "run_times": {"this_property": ["Our DFT code, r²SCAN single point, 2 runs (8 atoms): 7 s (36 k-points) and 28 s (147 k-points) on 4 vCPUs.", "Our DFT code, r²SCAN single point with band energies, 2 runs (8 atoms, 36 k-points): 11 s (bands at 10 k-points) and 14 s (bands at 39 k-points) on 4 vCPUs (Intel Xeon 6975P-C).", "Our DFT code, HSE06 single point with band energies (8 atoms, 75 k-points, bands at 3 k-points): 88 s on 16 vCPUs (AMD EPYC).", "Our DFT code, r²SCAN single point with band energies (8 atoms, 75 k-points, bands at 4 k-points): 11 s on 4 vCPUs (AMD EPYC).", "Our DFT code, r²SCAN DFPT Γ-point phonons, permittivity and Born charges with their ground state (8 atoms, 5×5×5 k-mesh, 7×7×7 k-mesh for the density and further k-points of its own for the field's response): 1.7 min on 16 vCPUs (AMD EPYC).", "pydefect, finite-size charge corrections, 18 runs: 1 to 4 s each on 4 vCPUs, summing to 41 s.", "Its runs, timed or not, include those on the perfect crystal, and the semilocal search for the defect's structures."]}}